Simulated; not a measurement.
{"formula": "Ca2Rh3Si", "space_group": "P6_3/mmc", "property": "relaxed structure and formation energy", "method": {"name": "r²SCAN", "program": "dft", "known_error": "On alloys and other crystals with few anions or none in our tests, it missed measured formation enthalpies by 0.05 eV per atom and volumes by 1.5% on average. Its competing phases and elements may have used any of our builds. Put on one zero, their energies agreed within 0.13 meV per atom in nine of ten, but about one magnetic run in fifty ended in another state."}, "notes": ["A learned potential took the relaxation's first steps, and DFT finished it. No distortion of lower symmetry was looked for, except any that an order of spins or orbitals brings, so the crystal may be unstable against one.", "The hull is built from a list of measured and predicted phases of these elements, in the same method. Most of those were relaxed by a learned potential and then loosely by DFT, which in a few left the potential's cell as it was.", "In our tests the cohesive energies of 22 transition metals missed by 0.4 eV per atom on average, and a compound carries its elements' errors in proportion.", "The states at the Fermi level are averaged over about 0.1 eV.", "The formation energy is relative to fcc Ca, fcc Rh and diamond Si."], "caution": "Some of these results are doubtful; see the notes after them.", "structure": {"cell": {"a": 5.533, "c": 7.737}, "sites": [["Ca", "4f", "1/3", "2/3", 0.0654], ["Rh", "6h", 0.8336, 0.6672, 0.25], ["Si", "2a", 0, 0, 0]], "relaxed_in": "r²SCAN", "before_relaxation": {"source": "a calculated one from the Alexandria database", "space_group": "P6_3/mmc", "cell": {"a": 5.58, "c": 7.793}, "sites": [["Ca", "4f", "1/3", "2/3", 0.0648], ["Rh", "6h", 0.8331, 0.6662, 0.25], ["Si", "2a", 0, 0, 0]]}}, "values": {"formation_energy_eV_per_atom": -0.668, "energy_above_hull_meV_per_atom": 68, "cohesive_energy_eV_per_atom": 4.86, "band_gap_eV": 0.0, "states_at_fermi_level_per_eV_per_atom": 0.66, "unenhanced_sommerfeld_coefficient_mJ_per_K2_per_mol_of_atoms": 1.56, "density_g_per_cm3": 6.75, "volume_Å3_per_atom": 17.09, "magnetic_order": "none", "dimensions_of_bonding": 3, "is_polar": false, "nearest_neighbours_Å": {"Rh–Si": 2.51, "Ca–Ca": 2.86}, "neighbours": {"Ca": "4 Ca (1 at 2.86 and 3 at 3.35 Å), 9 Rh (3 at 2.92 and 6 at 3.11 Å) and 3 Si at 3.23 Å", "Rh": "2 Si at 2.51 Å (101° apart), 4 Rh (2 at 2.76 and 2 at 2.77 Å) and 6 Ca (2 at 2.92 and 4 at 3.11 Å)", "Si": "6 Rh at 2.51 Å and 6 Ca at 3.23 Å [icosahedron]"}, "shortest_distances_of_other_pairs_Å": {"Si–Si": 3.87}, "lowest_mixture_of_other_formulas": [{"formula": "Ca2Rh2Si", "space_group": "C2/c", "share_of_atoms": 0.417, "formation_energy_eV_per_atom": -0.775, "structure_is_by_analogy": true}, {"formula": "CaRh2Si", "space_group": "P6_3/mmc", "share_of_atoms": 0.333, "formation_energy_eV_per_atom": -0.865, "structure_is_from": "OQMD"}, {"formula": "CaRh2", "space_group": "P6_3/mmc", "share_of_atoms": 0.25, "formation_energy_eV_per_atom": -0.448, "structure_is_by_analogy": true}], "energy_above_that_mixture_meV_per_atom": 55}, "notes_on_the_results": {"notes": ["The crystal lies 68 meV per atom above another structure of this formula, one from OQMD in space group R-3m. That structure has a formation energy of −0.736 eV per atom and 17.1 Å³ per atom, and is listed with 6 atoms in its primitive cell. On its own mesh of k-points, that structure's gap is zero in r²SCAN.", "No lower state came from starting with parallel spins."]}, "run_times": {"relaxation_and_ground_state": ["The learned potential PET-MAD, first guess at the structure, which DFT may not use (12 atoms): 16 s on 4 vCPUs (AMD EPYC).", "r²SCAN single point, 5 runs (12 atoms): from 12 s (48 k-points, spin-polarised) to 22 s (245 k-points, spin-polarised, light settings) on 4 vCPUs (Intel Xeon), summing to 82 s.", "r²SCAN relaxation (12 atoms, 245 k-points, 5 steps): 7 s on 16 vCPUs (Intel Xeon).", "r²SCAN single point with band energies (12 atoms, 245 k-points, bands at 109 k-points): 14 s on 16 vCPUs (Intel Xeon).", "Together these used 12 vCPU-minutes."]}}